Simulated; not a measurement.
{"formula": "CoPt3", "space_group": "Pm-3m", "property": "the elastic constants, and the bulk, shear and Young's moduli, in a hybrid", "method": {"name": "small strains in a hybrid, starting from the crystal as relaxed in r²SCAN0", "program": "dft", "run_in": "r²SCAN0", "in_general": "The crystal is strained slightly along each independent direction, in the hybrid that relaxed it and its own magnetic order. Each cell's atoms are relaxed on a coarse k-mesh, and r²SCAN's change of stress on a fine one corrects for that, except in a magnetic or correlated insulator, or where a strain nearly closes r²SCAN's gap. The moduli are Hill's means at 0 K. The DFT code relaxes the crystal and each strained cell's atoms, and gives the stresses. Our own scripts combine them and fit the constants.", "caveats": ["Those differ slightly, which adds to the error of any difference between the runs, and can by itself fail a check."]}, "caution": "Some of these results are doubtful; see the notes after them.", "structure": {"cell": {"a": 3.879}, "sites": [["Co", "1a", 0, 0, 0], ["Pt", "3c", 0, 0.5, 0.5]], "relaxed_in": "r²SCAN0", "starting_structure": "a measured one from the Crystallography Open Database"}, "values": {"bulk_modulus_in_GPa": 237, "shear_modulus_in_GPa": 97, "Young's_modulus_in_GPa": 256}, "notes_on_the_results": {"notes": ["The DFT code strained the relaxed crystal in r²SCAN0. Its largest moment is 2.58 μB. Its stresses are corrected for a coarse k-mesh by runs of r²SCAN. r²SCAN has next to no gap there, so that correction is rough. With unscreened exchange a metal's shear constants may be further off. HSE06 is poor for d metals. In a magnetic alloy or element, r²SCAN0 has several states of the d orbitals, and one of lower symmetry may lie below this one. In our tests in HSE06 one did in four of eight such metals, by 0.04 to 0.21 eV per atom.", "Elastic constants in GPa (atoms relaxed under strains of about 2%): C₁₁ = 318, C₁₂ = 196, C₄₄ = 132.", "A polycrystal, by Hill's mean: bulk modulus 237 GPa, shear modulus 97.0 GPa, Young's modulus 256 GPa, Poisson's ratio 0.32.", "With 686 k-points on the coarse mesh in place of 500, the bulk and shear moduli are 225 and 91.6 GPa, and single strains' stiffnesses move by up to 12%.", "Held at the hybrid's lattice and not its own, and with its atoms relaxed, r²SCAN gives a bulk modulus of 236 GPa and a shear modulus of 93.8 GPa."], "on_the_method": {"caveats": ["The DFT code strained the relaxed crystal in r²SCAN0. Its largest moment is 2.58 μB. Its stresses are corrected for a coarse k-mesh by runs of r²SCAN.", "With 686 k-points on the coarse mesh in place of 500, the bulk and shear moduli are 225 and 91.6 GPa, and single strains' stiffnesses move by up to 12%.", "r²SCAN has next to no gap there, so that correction is rough. With unscreened exchange a metal's shear constants may be further off. HSE06 is poor for d metals. In a magnetic alloy or element, r²SCAN0 has several states of the d orbitals, and one of lower symmetry may lie below this one. In our tests in HSE06 one did in four of eight such metals, by 0.04 to 0.21 eV per atom."]}}, "run_times": {"this_calculation": ["r²SCAN relaxation in a fixed cell for the elastic constants, 3 runs (4 atoms, 19×19×19 k-mesh, spin-polarised, 1 step): 55 s to 2.0 min each on 16 vCPUs, summing to 4.0 min.", "r²SCAN0 relaxation in a fixed cell for the elastic constants, 3 runs (4 atoms, 500 k-points, spin-polarised, 1 step): 79 s to 4.2 min each on 16 vCPUs, summing to 8.8 min.", "r²SCAN single point for the elastic constants, 5 runs (4 atoms, spin-polarised): from 11 s (500 k-points) to 22 s (686 k-points) on 4 vCPUs (Intel Xeon), summing to 94 s.", "r²SCAN single point for the elastic constants (4 atoms, 19×19×19 k-mesh, spin-polarised): 69 s on 4 vCPUs (Intel Xeon).", "r²SCAN single point for the elastic constants, 2 runs (4 atoms, 19×19×19 k-mesh, spin-polarised): 70 to 76 s each on 16 vCPUs (Intel Xeon).", "r²SCAN0 single point for the elastic constants, 2 runs (4 atoms, 686 k-points, spin-polarised): 3.4 to 4.4 min each on 16 vCPUs (Intel Xeon).", "Together these used 6.3 vCPU-hours."]}}